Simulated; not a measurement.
{"formula": "Y4SiS3", "space_group": "Pm-3m", "property": "electric field gradients and quadrupole couplings", "method": {"name": "r²SCAN", "program": "dft", "known_error": "In our tests on 74 crystals, 83 quadrupole couplings of various elements lay typically 10% from the measured ones, and within 25% four times in five, though small ones can be far off."}, "notes": ["The gradients are for atoms at rest. Vzz is the tensor's principal value of largest size. A coupling is the size of eQVzz/h, for the isotope's tabulated quadrupole moment Q (Stone, IAEA, INDC(NDS)-0833, 2021). A site's number counts its element's sites in the structure's order."], "caution": "Some of these results are doubtful; see the notes after them.", "structure": {"cell": {"a": 5.617}, "sites": [["Y", "1a", 0, 0, 0], ["Y", "3c", 0, 0.5, 0.5], ["Si", "1b", 0.5, 0.5, 0.5], ["S", "3d", 0.5, 0, 0]], "relaxed_in": "r²SCAN", "starting_structure": "a calculated one from the Alexandria database"}, "values": {"sites": {"Y1": {"Vzz_1e21_V_per_m2": 0.0}, "Y2": {"Vzz_1e21_V_per_m2": -9.18, "asymmetry": 0.0}, "Si": {"Vzz_1e21_V_per_m2": 0.0}, "S": {"Vzz_1e21_V_per_m2": 1.44, "asymmetry": 0.0, "Vzz_axis": "along ⟨100⟩ (towards a neighbouring Y)", "isotope": "33S", "quadrupole_coupling_size_MHz": 2.42, "highest_NQR_line_MHz": 1.21}}}, "ground_state": {"method": "r²SCAN", "program": "dft", "energy_above_hull_meV_per_atom": 11, "magnetic_order": "none"}, "notes_on_the_results": {"notes": ["Among the atoms of S, Vzz lies along 3 different directions.", "By Löwdin's projections, S's p orbital along the axis of Vzz holds 1.57 electrons, and the two across it 1.59 each on average. These counts move charge from anions to cations, so they compare only between sites with like neighbours, and to about 0.03 electron. In our tests an imbalance of under 0.2 electron followed the gradient poorly.", "At Y2, a coarser mesh of k-points may change the gradient by up to a quarter, or by 0.04 × 10²¹ V/m² where it is small.", "The remaining notes are on the crystal's structure and ground state.", "The crystal lies 11 meV per atom above another structure of this formula, one from the Materials Project in space group I4/mmm."]}, "run_times": {"this_property": ["r²SCAN single point with electric field gradients, 2 runs (8 atoms): 11 s (1,024 k-points) and 18 s (2,916 k-points) on 4 vCPUs (Intel Xeon).", "r²SCAN single point (8 atoms, 500 k-points): 8 s on 4 vCPUs (Intel Xeon).", "Together these used 2.5 vCPU-minutes."]}}